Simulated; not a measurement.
{"formula": "H2I3", "space_group": "Fdd2", "property": "Bader charges", "method": {"name": "r²SCAN+rVV10, with Bader's analysis of the density", "program": "our DFT code", "known_error": "In our tests on over 100 crystals, our DFT code's and VASP's mean charges of an element differed by 0.01 e in the median, and by about 0.3 e at most, in perchlorates, where our DFT code's match a calculation with all the electrons."}, "notes": ["A Bader charge is not an oxidation state: in a salt it's usually smaller, and in an alloy it also counts how the atoms share the space.", "Our own script averages the atoms' charges, and gives any maximum of the density on a bond between two like atoms of a non-metal or metalloid to those atoms.", "Electrons between the atoms, as in an electride, count as an atom's unless the density has a maximum there.", "The values leave out spin–orbit coupling."], "caution": "The crystal's structure or ground state is in some doubt; see the notes after the results.", "values": {"mean_charges_e": {"H": -0.01, "I": 0.0}, "mean_basin_volumes_Å3": {"H": 10.8, "I": 43.0}}, "structure": {"cell": {"a": 2.966, "b": 26.321, "c": 15.75}, "sites": [["H", "16b", 0.0641, 0.0122, 0], ["I", "8a", 0, 0, 0.7353], ["I", "16b", 0.099, 0.3752, 0.1102]], "relaxed_in": "r²SCAN+rVV10", "starting_structure": "a calculated one from the Alexandria database"}, "ground_state": {"method": "r²SCAN+rVV10", "program": "our DFT code", "energy_above_hull_meV_per_atom": 90, "magnetic_order": "none"}, "notes_on_the_results": {"notes": ["The basins leave out 2% of the cell, where the density is under 0.001 electrons per bohr³.", "The remaining notes are on the crystal's structure and ground state.", "The crystal's relaxation moved far from the starting structure.", "In our runs, under 1% of the halogen-rich crystals that began from a measured structure were metals without moments. So the real crystal may distort, split its valences or take moments, and have a gap, though HSE06 seldom opened one in such a metal's own structure."]}, "run_times": {"this_property": ["Our DFT code, r²SCAN+rVV10 single point with Bader charges (10 atoms, 480 k-points): 37 s on 16 vCPUs (Intel Xeon)."]}}